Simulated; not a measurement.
{"formula": "MgZrIrIn", "space_group": "F-43m", "property": "electronic permittivity and Born charges", "method": {"name": "HSE06 perturbation theory, with the ions held, on the structure from r²SCAN", "program": "dft", "known_error": "In our tests of HSE06 on 19 crystals without moments, the electronic permittivity was typically 2% from the measured one, and at worst 35% too low."}, "notes": ["The indices and the reflectance, at normal incidence, hold well below the gap and above the vibrations, and the polarisability is by Clausius and Mossotti's relation.", "The structure's stability wasn't tested in HSE06.", "The values leave out spin–orbit coupling.", "The remaining notes are on the crystal's structure and ground state.", "In an intermetallic compound, boride, carbide or silicide of a transition metal, the gap in r²SCAN can be too wide as well as too narrow."], "caution": "Some of these results are doubtful; see the notes after them.", "structure": {"cell": {"a": 6.596}, "sites": [["Mg", "4a", 0, 0, 0], ["Zr", "4c", 0.25, 0.25, 0.25], ["Ir", "4b", 0.5, 0.5, 0.5], ["In", "4d", 0.75, 0.75, 0.75]], "relaxed_in": "r²SCAN", "starting_structure": "a calculated one from the Open Quantum Materials Database"}, "values": {"electronic_permittivity": 17.4, "refractive_index": 4.17, "principal_refractive_indices": [4.174, 4.174, 4.174], "birefringence": 0.0, "reflectance_below_the_gap": 0.376, "electronic_polarisability_Å3_per_formula_unit": 14.5, "electronic_permittivity_tensor": [[17.4, 0, 0], [0, 17.4, 0], [0, 0, 17.4]], "born_charges_e": [{"site": "Mg", "mean": 2.51}, {"site": "Zr", "mean": 2.04}, {"site": "Ir", "mean": -6.05}, {"site": "In", "mean": 1.51}]}, "ground_state": {"method": "r²SCAN", "program": "dft", "energy_above_hull_meV_per_atom": 28, "magnetic_order": "none"}, "notes_on_the_results": {"notes": ["Where the gap without exact exchange is narrow or closed, as it is here, HSE06's electronic permittivity can be far off."]}, "run_times": {"this_property": ["HSE06 single point (4 atoms, 4×4×4 k-mesh): 7 s on 16 vCPUs (Intel Xeon).", "HSE06 DFPT permittivity and Born charges with their ground state (4 atoms, 4×4×4 k-mesh, 4×4×4 k-mesh for the field's response in a reduced basis, 8×8×8 k-mesh for the sum of the electric susceptibility, 3×3×3 k-mesh for the exact exchange in that response): 84 s on 16 vCPUs (Intel Xeon).", "Together these used 24 vCPU-minutes."]}}